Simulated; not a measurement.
{"formula": "SrLa3Ir8", "space_group": "R3m", "property": "electric field gradients and quadrupole couplings", "method": {"name": "r²SCAN", "program": "dft", "known_error": "These runs use's own PAW data, which differ from the ground state's."}, "notes": ["The gradients are for atoms at rest. Vzz is the tensor's principal value of largest size. A coupling is the size of eQVzz/h, for the isotope's tabulated quadrupole moment Q (Stone, IAEA, INDC(NDS)-0833, 2021). A site's number counts its element's sites in the structure's order.", "Spin–orbit coupling is left out, which can move the gradients at and beside Ir. In our tests it moved some heavy elements' by next to nothing, and Bi's in Bi₂Se₃ by over half."], "caution": "Some of these results are doubtful; see the notes after them.", "structure": {"cell": {"a": 5.445, "c": 26.697}, "sites": [["Sr", "3a", 0, 0, 0], ["La", "3a", 0, 0, 0.1239], ["La", "3a", 0, 0, 0.5009], ["La", "3a", 0, 0, 0.627], ["Ir", "3a", 0, 0, 0.313], ["Ir", "3a", 0, 0, 0.8129], ["Ir", "9b", 0.166, 0.834, 0.3967], ["Ir", "9b", 0.1672, 0.8328, 0.8958]], "relaxed_in": "r²SCAN", "starting_structure": "a calculated one from the Alexandria database"}, "values": {"sites": {"Sr": {"Vzz_1e21_V_per_m2": -0.14, "asymmetry": 0.0, "isotope": "87Sr", "quadrupole_coupling_size_MHz": 1.06, "highest_NQR_line_MHz": 0.177}, "La1": {"Vzz_1e21_V_per_m2": -0.47, "asymmetry": 0.0, "isotope": "139La", "quadrupole_coupling_size_MHz": 2.35, "highest_NQR_line_MHz": 0.503}, "La2": {"Vzz_1e21_V_per_m2": 0.33, "asymmetry": 0.0, "isotope": "139La", "quadrupole_coupling_size_MHz": 1.65, "highest_NQR_line_MHz": 0.354}, "La3": {"Vzz_1e21_V_per_m2": 0.64, "asymmetry": 0.0, "isotope": "139La", "quadrupole_coupling_size_MHz": 3.19, "highest_NQR_line_MHz": 0.684}, "Ir1": {"Vzz_1e21_V_per_m2": -23.3, "asymmetry": 0.0, "Vzz_axis": "along c", "isotope": "191Ir", "quadrupole_coupling_size_MHz": 460, "highest_NQR_line_MHz": 230}, "Ir2": {"Vzz_1e21_V_per_m2": -24.3, "asymmetry": 0.0, "Vzz_axis": "along c", "isotope": "191Ir", "quadrupole_coupling_size_MHz": 480, "highest_NQR_line_MHz": 240}, "Ir3": {"Vzz_1e21_V_per_m2": -23.6, "asymmetry": 0.07, "Vzz_axis": "at 35° to its shortest bond (to Ir)", "isotope": "191Ir", "quadrupole_coupling_size_MHz": 467, "highest_NQR_line_MHz": 233}, "Ir4": {"Vzz_1e21_V_per_m2": -24.2, "asymmetry": 0.05, "Vzz_axis": "at 35° to its shortest bond (to Ir)", "isotope": "191Ir", "quadrupole_coupling_size_MHz": 477, "highest_NQR_line_MHz": 239}}}, "ground_state": {"method": "r²SCAN", "program": "dft", "energy_above_hull_meV_per_atom": 7, "magnetic_order": "none"}, "notes_on_the_results": {"notes": ["By Löwdin's projections in the DFT code, Ir2's d orbitals hold 7.97 electrons, and dxy + dx²−y² − (dxz + dyz)/2 − dz² is +0.28, with z along the axis of Vzz; Ir3's d orbitals hold 7.98 electrons, and dxy + dx²−y² − (dxz + dyz)/2 − dz² is +0.30, with z along the axis of Vzz; Ir4's d orbitals hold 7.98 electrons, and dxy + dx²−y² − (dxz + dyz)/2 − dz² is +0.28, with z along the axis of Vzz. These counts move charge from anions to cations, so they compare only between sites with like neighbours, and to about 0.03 electron. A positive imbalance makes Vzz more positive, but uneven p orbitals, which aren't counted, often outweigh it.", "The gradient at Ir1, Ir2, Ir3 and Ir4 is less sure than the known error says.", "At Sr, La1, La2 and La3, a coarser mesh of k-points may change the gradient by up to a quarter, or by 0.04 × 10²¹ V/m² where it is small."]}, "run_times": {"this_property": ["r²SCAN single point with electric field gradients (12 atoms, 864 k-points): 3.8 min on 4 vCPUs (Intel Xeon).", "r²SCAN single point with electric field gradients on a coarser k-mesh as a check (12 atoms, 500 k-points): 85 s on 4 vCPUs (Intel Xeon).", "r²SCAN single point (12 atoms, 500 k-points): 65 s on 4 vCPUs (AMD EPYC).", "Together these used 25 vCPU-minutes."]}}